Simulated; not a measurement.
{"formula": "Zr2CN", "space_group": "R-3m", "property": "plasma frequency and Fermi velocity", "method": {"name": "r²SCAN", "program": "The DFT code and BoltzTraP2 26.3.1", "known_error": "In our tests on 28 metals, its plasma frequencies missed the measured ones by 13% in the median and were mostly too high, most of all in the magnets Fe and FeSn, at 1.7 and 2.6 times the measured."}, "notes": ["BoltzTraP2 interpolated the bands from 1030 irreducible k-points. The sums over the Fermi surface are at 300 K, without spin–orbit coupling. The plasma frequency is Drude's, unscreened. All electrons are taken to have one mean free path λ, which isn't calculated. Correlations that make electrons heavier are left out."], "caution": "The crystal's structure or ground state is in some doubt; see the notes after the results.", "structure": {"cell": {"a": 3.288, "c": 16.118}, "sites": [["Zr", "6c", 0, 0, 0.2509], ["C", "3a", 0, 0, 0], ["N", "3b", 0, 0, 0.5]], "relaxed_in": "r²SCAN", "starting_structure": "a calculated one from the Materials Project"}, "values": {"plasma_frequency_eV": 6.46, "rms_fermi_velocity_1e5_m_per_s": 8.97, "resistivity_times_mean_free_path_1e-16_ohm_m2": 10.9, "lowest_plasma_frequency_eV": 6.36, "highest_plasma_frequency_eV": 6.52, "resistivity_times_mean_free_path_along_best_axis_1e-16_ohm_m2": 10.8, "resistivity_times_mean_free_path_along_worst_axis_1e-16_ohm_m2": 11.0}, "ground_state": {"method": "r²SCAN", "program": "dft", "energy_above_hull_meV_per_atom": 8, "magnetic_order": "none"}, "notes_on_the_results": {"notes": ["The plasma frequency is 6.52 eV in the ab plane and 6.36 along c, with a root mean square of 6.46. On their own k-mesh, these sums have 0.25 states per eV and atom at the Fermi level.", "The resistivity times λ is 10.8 × 10⁻¹⁶ Ω m² in the ab plane and 11.0 along c, with a harmonic mean of 10.9.", "The remaining notes are on the crystal's structure and ground state.", "The crystal lies 8 meV per atom above another structure of this formula, one from our own calculations in space group I4_1/amd."]}, "run_times": {"this_property": ["r²SCAN single point with band energies, 5 runs (4 atoms, 864 k-points): from 7 s (bands at 144 k-points) to 15 s (bands at 1,030 k-points) on 4 vCPUs (AMD EPYC), summing to 53 s.", "BoltzTraP2, band interpolation and Boltzmann transport, 3 runs (4 atoms, 3 bands): from 9 s (144 irreducible k-points) to 14 s (1,030 irreducible k-points) on 4 vCPUs (AMD EPYC), summing to 33 s.", "Together these used 5.7 vCPU-minutes."]}}